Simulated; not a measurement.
{"formula": "PtIn7GeO8", "space_group": "F-43m", "property": "relaxed structure and formation energy", "method": {"name": "r²SCAN", "program": "dft", "known_error": "On oxides and halides in our tests, it missed measured formation enthalpies by 0.07 eV per atom and volumes by 1% on average. Its competing phases and elements may have used any of our builds. Put on one zero, their energies agreed within 0.13 meV per atom in nine of ten, but about one magnetic run in fifty ended in another state."}, "notes": ["The values with spin–orbit coupling rest on a further run, with no atom moved. All the others leave it out.", "The hull is built from a list of measured and predicted phases of these elements, in the same method. Most of those were relaxed by a learned potential and then loosely by DFT, which in a few left the potential's cell as it was.", "In our tests the cohesive energies of 22 transition metals missed by 0.4 eV per atom on average, and a compound carries its elements' errors in proportion.", "The states at the Fermi level are averaged over about 0.1 eV.", "A label such as In1 counts that element's sites, in the structure's order.", "Our list of phases has no other structure of this formula, so none was compared."], "caution": "Some of these results are doubtful; see the notes after them.", "values": {"formation_energy_eV_per_atom": -1.533, "energy_above_hull_meV_per_atom": 27, "cohesive_energy_eV_per_atom": 4.42, "band_gap_eV": 0.0, "states_at_fermi_level_per_eV_per_atom": 0.19, "unenhanced_sommerfeld_coefficient_mJ_per_K2_per_mol_of_atoms": 0.45, "density_g_per_cm3": 7.47, "volume_Å3_per_atom": 15.68, "magnetic_order": "none", "formation_energy_with_spin_orbit_eV_per_atom": -1.529, "band_gap_with_spin_orbit_eV": 0.0, "states_at_fermi_level_with_spin_orbit_per_eV_per_atom": 0.19, "dimensions_of_bonding": 3, "is_polar": false, "nearest_neighbours_Å": {"Ge–O": 1.77, "In–O": 2.17, "Pt–In": 2.6}, "neighbours": {"Pt": "6 In at 2.60 Å [octahedron]", "In1": "4 O at 2.25 Å [InO₄ tetrahedron]", "In2": "4 O (2 at 2.17 and 2 at 2.38 Å) and 1 Pt at 2.60 Å [InO₄, all to one side, with angles of 76, 109 and 131°]", "Ge": "4 O at 1.77 Å [GeO₄ tetrahedron]", "O1": "4 In (3 at 2.17 and 1 at 2.25 Å)", "O2": "1 Ge at 1.77 Å and 3 In at 2.38 Å"}, "shortest_distances_of_other_pairs_Å": {"In–In": 3.55, "In–Ge": 3.61}, "lowest_mixture_of_other_formulas": [{"formula": "PtIn8O8", "space_group": "Fm-3m", "share_of_atoms": 0.591, "formation_energy_eV_per_atom": -1.572, "structure_is_by_analogy": true}, {"formula": "PtIn6Ge2O9", "space_group": "Fm-3m", "share_of_atoms": 0.385, "formation_energy_eV_per_atom": -1.625, "structure_is_from": "the Materials Project"}, {"formula": "Ge", "share_of_atoms": 0.016}, {"formula": "PtIn2", "space_group": "Fm-3m", "share_of_atoms": 0.008, "formation_energy_eV_per_atom": -0.608, "structure_is_from": "the Materials Project"}], "energy_above_that_mixture_meV_per_atom": 27}, "structure": {"cell": {"a": 10.215}, "sites": [["Pt", "4a", 0, 0, 0], ["In", "4c", 0.25, 0.25, 0.25], ["In", "24f", 0.2543, 0, 0], ["Ge", "4d", 0.75, 0.75, 0.75], ["O", "16e", 0.3772, 0.3772, 0.3772], ["O", "16e", 0.65, 0.65, 0.65]], "relaxed_in": "r²SCAN", "before_relaxation": {"source": "a guess, made by putting other elements into another crystal's structure, and relaxing or resizing it with learned potentials", "space_group": "F-43m", "cell": {"a": 10.19}, "sites": [["Pt", "4a", 0, 0, 0], ["In", "4c", 0.25, 0.25, 0.25], ["In", "24f", 0.2534, 0, 0], ["Ge", "4d", 0.75, 0.75, 0.75], ["O", "16e", 0.3716, 0.3716, 0.3716], ["O", "16e", 0.6492, 0.6492, 0.6492]]}}, "notes_on_the_results": {"notes": ["A learned potential took the relaxation's first steps, and DFT finished it. Its relaxation looked for no distortion of lower symmetry, except any that an order of spins or orbitals brings. A separate calculation of its harmonic phonons, in the same method, gave an imaginary mode. That may mean that the crystal would distort at 0 K, but in a metal or a magnet it can also be only an error of that calculation. These values are for the structure as given.", "Through its 4 O, In1 shares corners with 12 In (In–O–In 109°). Through its 4 O, In2 shares edges with 4 In, and corners with 2 In (In–O–In 109°) and 2 Ge. Through its 4 O, Ge shares corners with 12 In. That count leaves out Pt.", "The formation energy is relative to fcc Pt, tetragonal In, diamond Ge and O₂ molecules.", "The relaxed crystal is itself among the listed phases, one built by analogy with a form of In₇GeIrO₈.", "No lower state came from starting with parallel spins.", "Its Fermi level lies about 1.4 eV above a gap of about 0.7 eV, with 1 electron between them for every 17 atoms."]}, "run_times": {"relaxation_and_ground_state": ["The learned potential PET-MAD, first guess at the structure, which DFT may not use (17 atoms): 16 s on 4 vCPUs (AMD EPYC).", "r²SCAN single point, 5 runs (17 atoms): from 10 s (5×5×5 k-mesh, light settings) to 35 s (5×5×5 k-mesh, spin-polarised, light settings) on 4 vCPUs (AMD EPYC), summing to 97 s.", "r²SCAN relaxation (17 atoms, 5×5×5 k-mesh, 8 steps): 10 s on 16 vCPUs (AMD EPYC).", "r²SCAN single point with band energies (17 atoms, 6×6×6 k-mesh, bands at 47 k-points): 12 s on 16 vCPUs (AMD EPYC).", "r²SCAN single point with density of states (17 atoms, 4×4×4 k-mesh, 8×8×8 k-mesh for the density of states): 18 s on 4 vCPUs (AMD EPYC).", "r²SCAN+SOC single point with density of states (17 atoms, 4×4×4 k-mesh, 8×8×8 k-mesh for the density of states): 15 s on 16 vCPUs (AMD EPYC).", "Together these used 19 vCPU-minutes."]}}